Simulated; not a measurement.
{"formula": "Fe3Pt", "space_group": "Pmmm", "property": "electric field gradients and quadrupole couplings", "method": {"name": "r²SCAN", "program": "dft", "known_error": "These runs use the DFT code's usual PAW data, as the ground state did."}, "notes": ["The gradients are for atoms at rest. Vzz is the tensor's principal value of largest size. A site's number counts its element's sites in the structure's order.", "Spin–orbit coupling is left out, which can move the gradients at and beside Pt. In our tests it moved some heavy elements' by next to nothing, and Bi's in Bi₂Se₃ by over half.", "We haven't compared a gradient at Pt with measurement, so the known error doesn't cover it.", "The gradients are those of the magnetic state, whose order, uneven filling of the orbitals or slight distortion can give a site a gradient or an asymmetry that the structure's symmetry forbids. Where it makes a site's atoms differ, the largest is given.", "The remaining notes are on the crystal's structure and ground state.", "r²SCAN puts the magnetic metals Cr, Fe and Co too low in energy beside many of their compounds, so one that has been made can seem unstable, most of all where that element is among its competing phases.", "r²SCAN can give a metal moments that are too large, or that the real one lacks, and can choose the wrong order."], "caution": "Some of these results are doubtful; see the notes after them.", "values": {"sites": {"Fe1": {"Vzz_1e21_V_per_m2": 1.07, "asymmetry": 0.38}, "Fe2": {"Vzz_1e21_V_per_m2": 0.15, "asymmetry": 0.04}, "Pt": {"Vzz_1e21_V_per_m2": 6.88, "asymmetry": 0.36, "Vzz_axis": "along b"}}}, "structure": {"cell": {"a": 2.804, "b": 3.16, "c": 5.853}, "sites": [["Fe", "1a", 0, 0, 0], ["Fe", "2t", 0.5, 0.5, 0.2338], ["Pt", "1c", 0, 0, 0.5]], "relaxed_in": "r²SCAN", "starting_structure": "a calculated one from the Alexandria database"}, "ground_state": {"method": "r²SCAN", "program": "dft", "energy_above_hull_meV_per_atom": 31, "magnetic_order": "ferromagnetic"}, "notes_on_the_results": {"notes": ["By Löwdin's projections in the DFT code, Pt's d orbitals hold 9.06 electrons, and dxy + dx²−y² − (dxz + dyz)/2 − dz² is −0.08, with z along the axis of Vzz. These counts move charge from anions to cations, so they compare only between sites with like neighbours, and to about 0.03 electron. A positive imbalance makes Vzz more positive, but uneven p orbitals, which aren't counted, often outweigh it.", "The gradient at Pt is what is left of large parts that cancel.", "At Fe1 and Fe2, a coarser mesh of k-points may change the gradient by up to a quarter, or by 0.04 × 10²¹ V/m² where it is small.", "The remaining notes are on the crystal's structure and ground state.", "The crystal lies 31 meV per atom above another structure of this formula, one from Alexandria in space group Pm-3n."]}, "run_times": {"this_property": ["r²SCAN single point with electric field gradients (4 atoms, 18,720 k-points, spin-polarised): 64 s on 16 vCPUs (Intel Xeon).", "r²SCAN single point with electric field gradients on a coarser k-mesh as a check (4 atoms, 7,560 k-points, spin-polarised): 32 s on 16 vCPUs (Intel Xeon).", "r²SCAN single point (4 atoms, 3,840 k-points, spin-polarised): 37 s on 16 vCPUs (AMD EPYC).", "Together these used 35 vCPU-minutes."]}}